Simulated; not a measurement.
{"formula": "Ni2GeSi", "space_group": "P2_1/m", "property": "vacancy", "of": {"defect": "Ge vacancy", "charge": 0}, "method": {"name": "r²SCAN supercell, relaxed in a fixed cell", "program": "dft", "known_error": "In 25 pure metals the vacancy's energy was 0.3 eV from the measured one on average and up to 1.1 eV off; no alloy or metallic compound was checked, and of magnetic compounds only two oxides, whose O vacancies were 0.3 and 0.9 eV too high."}, "notes": ["It is in a supercell of 64 atoms that repeats every 10.3 Å."], "caution": "Some of these results are doubtful; see the notes after them.", "values": {"formation_energy_with_its_atom_put_in_its_element_eV": 1.35, "the_same_with_no_atom_moved_eV": 1.68, "element_as": "Ge (space group Fd-3m)", "change_of_net_moment_muB": 0.0}, "structure": {"cell": {"a": 5.214, "b": 3.381, "c": 5.72, "beta": 90.08}, "sites": [["Ni", "2e", 0.001, 0.25, 0.2977], ["Ni", "2e", 0.5109, 0.25, 0.1806], ["Ge", "2e", 0.6874, 0.25, 0.588], ["Si", "2e", 0.1834, 0.25, 0.9211]], "relaxed_in": "r²SCAN", "starting_structure": "an ordered model of a disordered alloy, made by putting other elements into a structure from the Materials Project or the Crystallography Open Database and relaxing it with the learned potential PET-OMat"}, "ground_state": {"method": "r²SCAN", "program": "dft", "energy_above_hull_meV_per_atom": 33, "magnetic_order": "none"}, "notes_on_the_results": {"notes": ["Relaxing moves the nearest atoms: 6 Ni by between 0.04 Å inwards and 0.08 Å outwards; 2 Ge by 0.16 Å inwards on average.", "A learned potential (PET-OMat) gave DFT its first guess, and found no other low minimum by pushing the atoms around this vacancy.", "The crystal lies above a mixture that has elemental Ge, so Ge's chemical potential in it may be above the element's, which would raise the energy by as much."]}, "run_times": {"this_property": ["The learned potential PET-OMat, relaxations of a supercell with a vacancy (63 atoms, 1 defect position): 25 s on 16 vCPUs (AMD EPYC).", "r²SCAN relaxation in a fixed cell, 2 runs (3×3×3 k-mesh, 4 steps): 71 s (64 atoms) and 86 s (63 atoms) on 16 vCPUs (AMD EPYC).", "r²SCAN single point, 5 runs: from 19 s (8 atoms, 1,440 k-points) to 4.6 min (63 atoms, 180 k-points) on 16 vCPUs (AMD EPYC), summing to 9.5 min.", "r²SCAN single point (8 atoms, 216 k-points): 11 s on 4 vCPUs (AMD EPYC).", "Together these used 3.4 vCPU-hours.", "Its runs, timed or not, include those on the perfect crystal, but not any shared ones behind its element's energy."]}}